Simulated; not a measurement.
{"fragment": "CCHCHCCHCC", "formula": "C7H3", "face": "Mo(110)", "about": "Part of a network of reactions for the thermal atomic layer deposition of Mo on itself. The slab was cut from the crystal at rev-vdW-DF2's lattice (a = 3.149 Å), and is 6.7 Å thick, with its lowest 50% of atoms held. In rev-vdW-DF2's tests of this slab with Cl, CO and an adatom, a finer k-mesh than the energies' moved an energy of adsorption by up to 0.03 eV (1.5%), a wider cell (where the site was the same) by 0.02 eV (0.8%), and more held layers by 0.02 eV (0.9%), where the percentages are of those energies' mean size. ", "method": "Plane-wave PAW DFT. rev-vdW-DF2 made the structures and vibrations, from starts that learned potentials proposed, and r²SCAN+rVV10, optB88-vdW and RPBE are single points on those structures. optB88-vdW is close kin to rev-vdW-DF2, so their agreement shows little, and RPBE has no dispersion, so it binds large fragments too weakly. A star marks what is adsorbed. Each fragment is alone in its cell on a clean face, where a film that grows is crowded and rough. Energies are electronic, with no zero-point energy unless they say so. The slab is Mo64, with its lowest 32 atoms held, in a cell of 1.12 nm² by 22.5 Å, with a dipole correction. Its k-mesh is 2×2 shifted for structures and 3×3 for energies, which are extrapolated from a Gaussian smearing of 0.2 eV. Each energy had a search for lower electronic states. rev-vdW-DF2's also tested for a magnet, and the other methods have spin only where it found one. Free molecules and solids were relaxed in rev-vdW-DF2 too, in cells and meshes of their own, and each method has one cutoff for them and the slab. Atoms count as bonded within 1.22 times the sum of their covalent radii plus 0.1 Å, and hollows of different stacking aren't told apart. Wavenumbers are with the slab held still, so by the reduced mass the stretch of a bond to one of its atoms is too low, by up to about half where that atom is much the lighter.", "search": "The learned potential PET-MAD relaxed 64 starts, which were made by docking it at random sites. It then tried 32 changes to the lowest. Another learned potential relaxed 96 more starts. DFT relaxed 5 of the proposed structures.", "known_errors": ["Against 9 binding energies of H, O and small molecules on Ru, Rh and Ir, derived from measurements, the mean absolute error was 0.33 eV (29% of the mean size) in rev-vdW-DF2, 0.49 (43%) in r²SCAN+rVV10, 0.33 (29%) in optB88-vdW and 0.29 (25%) in RPBE. In rev-vdW-DF2, all of them were too strong. RPBE's error is mostly that of NH₃ and two alkanes, which it binds too weakly or not at all. In rev-vdW-DF2, 7 differences between them of over 0.2 eV (0.61 on average) were 25% off, and 100% had the right sign. So rev-vdW-DF2 missed our pass mark (0.2 eV and 25%, with differences under 50% off and 85% right in sign). Trends between faces are barely tested. No measured case had a halogen, a precursor or a large ligand, or was on Mo or a compound.", "A random 75 early fragments were searched again, about three times as hard and from another seed. In rev-vdW-DF2 that found a state over 0.1 eV lower (3% of a mean formation energy) in 6 of them, by at most 0.8 eV. The larger ones among them had had about 50 to 65 starts on PET-MAD, where later ones have 112."], "first_starts_that_became_something_else_on_PET-MAD": {"cyclo[CCCCHCCHCH]*": 2, "CHCCHCC* + CHC*": 1, "CHCCHCHCCC*": 1}, "formation_energy_eV": {"reaction": "7 CH4(g) → CCHCHCCHCC* + 12.5 H2(g)", "rev-vdW-DF2": 5.74, "r²SCAN+rVV10": 6.48, "optB88-vdW": 5.88, "RPBE": 8.03, "range": "2.29 eV, 35% of their mean size (0.74 eV without RPBE)", "signs": "agree"}, "in_rev-vdW-DF2": {"bonded": "C to 3 Mo (×4); C to 1 Mo (×3)", "bonds_to_the_slab_Å": {"C1–Mo(s)": [2.04, 2.2, 2.22], "C2–Mo(s)": [2.16, 2.25, 2.5], "C3–Mo(s)": [2.3], "C5–Mo(s)": [2.27, 2.43, 2.44], "C6–Mo(s)": [2.4], "C8–Mo(s)": [2.42], "C10–Mo(s)": [1.99, 2.22, 2.22]}, "own_bonds_Å": {"C1–C2": 1.38, "C2–C3": 1.41, "C3–C5": 1.46, "C5–C6": 1.45, "C6–C8": 1.4, "C8–C10": 1.41}, "bader_charge_e": -2.7, "bader_charges_e": {"C1": -0.71, "C2": -0.53, "C3": -0.08, "C5": -0.46, "C6": -0.12, "C8": -0.07, "C10": -0.85}, "work_function_eV": {"clean": 4.84, "with_it": 4.53}, "d_band_centre_of_the_bonded_atoms_when_clean_eV": -0.21, "largest_move_of_a_slab_atom_Å": 0.23, "wavenumbers_cm-1": "180 201 242 285 310 331 379 388 394 431 465 482 506 596 712 773 810 895 947 1023 1111 1169 1214 1275 1382 1408 1509 2992 3009 3023", "poses_and_their_eV_above_it_on_the_structures_mesh": [["C to 3 Mo (×4); C to 1 Mo (×3)", 0.0], ["C to 3 Mo (×5); C to 1 Mo (×2)", 0.05], ["C to 3 Mo (×3); C to 1 Mo (×3); C to 4 Mo", 0.22], ["C to 3 Mo (×3); C to 1 Mo (×2); C to 2 Mo (×2)", 0.39], ["C to 3 Mo (×5); C to 2 Mo; C to 1 Mo", 0.43]], "structure_Å": "C1 0.00 0.00 1.35; C2 0.92 -1.00 1.54; C3 1.80 -1.86 2.25; H4 2.39 -1.48 3.10; C5 1.93 -3.24 1.83; C6 3.01 -3.90 2.53; H7 3.61 -3.30 3.22; C8 3.36 -5.26 2.39; H9 4.17 -5.65 3.01; C10 2.79 -6.03 1.36; Mo(s) -0.39 -1.70 -0.03; Mo(s) -1.31 0.91 0.09; Mo(s) 1.51 0.89 0.03; Mo(s) 2.50 -1.67 0.07; Mo(s) 0.64 -4.18 0.21; Mo(s) 3.42 -4.25 0.19; Mo(s) 1.48 -6.79 0.07; Mo(s) 4.32 -6.88 0.00"}, "run_times": ["a search for a fragment's poses with the learned potential PET-MAD (74 atoms): 142 s on 16 vCPUs (AMD EPYC).", "relaxations with a learned potential, and not DFT (74 atoms): 19 s on one shared H100.", "rev-vdW-DF2 relaxation of a slab, 6 runs (64 to 74 atoms): 29 to 102 s each on 16 vCPUs (AMD EPYC).", "rev-vdW-DF2 single point on a slab, with a search for lower electronic states, 4 runs (64 to 74 atoms): 19 to 310 s each on 16 vCPUs (AMD EPYC).", "r²SCAN+rVV10 single point on a slab, with a search for lower electronic states, 2 runs (64 to 74 atoms): 103 to 123 s each on 16 vCPUs (AMD EPYC).", "optB88-vdW single point on a slab, with a search for lower electronic states, 2 runs (64 to 74 atoms): 37 to 41 s each on 16 vCPUs (AMD EPYC).", "RPBE single point on a slab, with a search for lower electronic states, 2 runs (64 to 74 atoms): 32 to 46 s each on 16 vCPUs (AMD EPYC).", "rev-vdW-DF2 force constants of an adsorbate by finite differences in the DFT code, 2 runs (74 atoms): 336 to 522 s each on 16 vCPUs (AMD EPYC)."]}